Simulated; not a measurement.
{"formula": "C20H13I", "space_group": "R-3", "property": "relaxed structure and formation energy", "method": {"name": "r²SCAN+rVV10", "program": "dft", "known_error": "On molecular and organic crystals with hydrogen in our tests, none with a Hubbard U, it put 14 formation energies 0.1 eV per atom below their measured enthalpies, and made volumes 5% too small, on average. Its competing phases and elements may have used any of our builds. Put on one zero, their energies agreed within 0.13 meV per atom in nine of ten, but about one magnetic run in fifty ended in another state."}, "notes": ["The values with spin–orbit coupling rest on a further run, with no atom moved. All the others leave it out.", "The hull is built from a list of measured and predicted phases of these elements, in the same method. Most of those were relaxed by a learned potential and then loosely by DFT, which in a few left the potential's cell as it was.", "The formation energy leaves out zero-point energy, which matters with so much hydrogen.", "The cohesive energy is relative to free atoms, and not to free molecules.", "An organic compound can lie far above the hull and still keep, since its bonds change only over high barriers.", "The groups are judged by their atoms' distances, and leave out bonds to metals.", "A label such as C1 counts that element's sites, in the structure's order.", "The formation energy is relative to graphite, H₂ molecules and solid I₂.", "Our list of phases has no other structure of this formula, so none was compared.", "In a crystal of molecules, the gap in r²SCAN+rVV10 was typically 35 to 45% narrower than by G₀W₀ in our tests."], "structure": {"cell": {"a": 11.664, "c": 17.554}, "sites": [["C", "6c", 0, 0, 0.1291], ["C", "6c", 0, 0, 0.2761], ["C", "18f", 0.0017, 0.1205, 0.1628], ["C", "18f", 0.0031, 0.1226, 0.2426], ["C", "18f", 0.0029, 0.2228, 0.1221], ["C", "18f", 0.0012, 0.3455, 0.9067], ["C", "18f", 0.0077, 0.3294, 0.1609], ["C", "18f", 0.0083, 0.2286, 0.2812], ["H", "6c", 0, 0, 0.067], ["H", "18f", 0.0002, 0.2193, 0.0602], ["H", "18f", 0.0088, 0.4102, 0.1299], ["H", "18f", 0.0113, 0.2313, 0.3429], ["H", "18f", 0.0162, 0.4159, 0.27], ["I", "6c", 0, 0, 0.3992]], "relaxed_in": "r²SCAN+rVV10", "before_relaxation": {"source": "a measured one from the Crystallography Open Database", "space_group": "R-3", "cell": {"a": 11.882, "c": 17.68}, "sites": [["C", "6c", 0, 0, 0.1293], ["C", "6c", 0, 0, 0.2759], ["C", "18f", 0.0024, 0.119, 0.1633], ["C", "18f", 0.0038, 0.1209, 0.2421], ["C", "18f", 0.0037, 0.2196, 0.1224], ["C", "18f", 0.0066, 0.3517, 0.9061], ["C", "18f", 0.0083, 0.324, 0.1615], ["C", "18f", 0.009, 0.2252, 0.2805], ["H", "6c", 0, 0, 0.0727], ["H", "18f", 0.0014, 0.2174, 0.0687], ["H", "18f", 0.0091, 0.3933, 0.1343], ["H", "18f", 0.0105, 0.2274, 0.3342], ["H", "18f", 0.0162, 0.3988, 0.2654], ["I", "6c", 0, 0, 0.3971]]}}, "values": {"formation_energy_eV_per_atom": 0.054, "energy_above_hull_meV_per_atom": 177, "cohesive_energy_eV_per_atom": 5.42, "band_gap_eV": 3.26, "gap_is_direct": true, "least_direct_gap_eV": 3.26, "density_g_per_cm3": 1.83, "volume_Å3_per_atom": 10.14, "magnetic_order": "none", "formation_energy_with_spin_orbit_eV_per_atom": 0.054, "band_gap_with_spin_orbit_eV": 3.27, "least_direct_gap_with_spin_orbit_eV": 3.27, "covalent_groups_of_non_metals_per_formula_unit": {"C20H13I": 1}, "dimensions_of_bonding": 0, "is_polar": false, "nearest_neighbours_Å": {"C–H": 1.08, "C–C": 1.38, "C–I": 2.16}, "neighbours": {"C1": "1 H at 1.09 Å and 3 C at 1.52 Å", "C2": "3 C at 1.53 Å and 1 I at 2.16 Å", "C3 and C4": "3 C at 1.38 to 1.53 Å", "C5, C6, C7 and C8": "1 H at 1.08 to 1.09 Å and 2 C at 1.38 to 1.39 Å (C–C–C 120 to 121°)", "H1, H2, H3, H4 and H5": "1 C at 1.08 to 1.09 Å", "I": "1 C at 2.16 Å"}, "lowest_mixture_of_other_formulas": [{"formula": "C", "share_of_atoms": 0.493}, {"formula": "CH4", "space_group": "I-43m", "share_of_atoms": 0.478, "formation_energy_eV_per_atom": -0.258, "structure_is_from": "the Materials Project"}, {"formula": "I2", "share_of_atoms": 0.029}], "energy_above_that_mixture_meV_per_atom": 177}, "measured": ["Measured at 200 K: a = 11.882 Å and c = 17.680 Å (Betz et al., Acta Crystallographica E, 2011; COD 2231644). The relaxed volume is 4.3% smaller. In the measured cell, the relaxed fractional coordinates put every atom but H within 0.07 Å of its measured place, and every H within 0.22 Å. A measured place of H is often rough, above all where it was found with X-rays, which hardly see H and put it too near the atom that it is bonded to."], "notes_on_the_results": {"notes": ["DFT reaches this structure both by itself and after a learned potential has taken the relaxation's first steps. No distortion of lower symmetry was looked for, except any that an order of spins or orbitals brings, so the crystal may be unstable against one.", "The strongest bonds, judged by their lengths, form separate C₂₀H₁₃I groups, and the shortest contact between those is H–H at 2.32 Å. Between atoms other than H it is C–C at 3.52 Å.", "No moments survive from a start with parallel spins.", "The band gap is direct, at the zone-boundary point k = (0, 0.5, 1). The conduction bands are as low at a point near k = (0.26, 0.25, 0.01), to within 0.01 eV. Here k is in the reciprocal axes of the conventional cell."]}, "run_times": {"relaxation_and_ground_state": ["The learned potential PET-MAD, first guess at the structure, which DFT may not use (68 atoms): 22 s on 4 vCPUs (AMD EPYC).", "r²SCAN+rVV10 single point, 3 runs (68 atoms, 3×3×3 k-mesh): from 7 s to 12 s (spin-polarised) on 16 vCPUs (AMD EPYC), summing to 29 s.", "r²SCAN+rVV10 relaxation, 4 runs (68 atoms): from 11 s (3×3×3 k-mesh, 7 steps) to 34 s (3×3×3 k-mesh, 6 steps) on 16 vCPUs, summing to 71 s.", "r²SCAN+rVV10 single point with band energies, 2 runs (68 atoms, 3×3×3 k-mesh): 16 s (bands at 41 k-points) and 25 s (bands at 50 k-points) on 16 vCPUs (AMD EPYC).", "r²SCAN+rVV10+SOC single point with band energies (68 atoms, 3×3×3 k-mesh, bands at 10 k-points): 15 s on 16 vCPUs (AMD EPYC).", "Together these used 43 vCPU-minutes."]}}